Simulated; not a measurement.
{"step": "Si–Si + a free H atom → Si• + H–Si, or a bridge of H", "site": "a vacancy of O", "place": "1.8 Å into the amorphous SiO₂ from interface 1, orthorhombic Hf₀.₅Zr₀.₅O₂(100) under amorphous SiO₂", "stack": "orthorhombic Hf₀.₅Zr₀.₅O₂(100) on amorphous SiO₂", "series": ["the reactions of one O vacancy (at O254, a vacancy of O) in a stack of orthorhombic Hf₀.₅Zr₀.₅O₂(100) on amorphous SiO₂, by the reagent", "the step Si–Si + a free H atom → Si• + H–Si, or a bridge of H, at the O vacancy of amorphous SiO₂ in a stack of orthorhombic Hf₀.₅Zr₀.₅O₂(100) on amorphous SiO₂, by its depth at interface 1, orthorhombic Hf₀.₅Zr₀.₅O₂(100) under amorphous SiO₂", "Si–Si + a free H atom → Si• + H–Si, or a bridge of H, at the vacancy that O254 leaves in a stack of orthorhombic HfO₂(100) on amorphous SiO₂, and in stacks of the same bonding, by the share of Zr among Hf and Zr"], "model": "The clean cell has 261 atoms and is 11.3 × 11.3 Å in the plane. It repeats 13 Å of orthorhombic Hf₀.₅Zr₀.₅O₂ and 13 Å of amorphous SiO₂, with no vacuum. The periodic stack has 13 Å of orthorhombic Hf₀.₅Zr₀.₅O₂(100), at its own lattice, and 13 Å of amorphous SiO₂, with two abrupt interfaces and no hydrogen. The crystal's longest axis is normal to the interfaces, so it is polarised along them, and not across them. The glass was melted and quenched between the crystal's faces, with springs to keep the crystal whole, on the learned potential NEP89, and then annealed on the learned potential PET-MAD, while a restraint kept the layers from polarising along the normal. This one was chosen from 8 that r²SCAN relaxed, by their energies, gaps, built-in fields and odd coordinations. It was made with Hf, of which Zr then replaced half, in an ordered pattern. r²SCAN aged it by keeping whichever of 252 local disturbances lowered it, and relaxed its atoms and its period. It is one model of many possible local structures.", "method": "Plane-wave PAW DFT in our DFT code, with waves that fade out about a cutoff of 510 eV and end at 561, the one k-point (¼, ¼, ¼) and 0.01 eV of Gaussian smearing. A model of springs sketched routes for this step, with its possible partners and the sides from which they meet. A learned potential followed those, and proposed 4 routes. The meta-GGA r²SCAN took a single point at each one's top, and relaxed the ends of each, with all atoms free in a fixed lattice. It ran a climbing-image nudged elastic band of five inner images on 1 of them. The screened hybrid HSE06 then relaxed that route's ends and band again. The values in the double range-separated hybrid HISS and the long-range corrected hybrid LC-ωPBE are single points on HSE06's structures. The values in r²SCAN+rVV10 and the GGA RPBE are single points on r²SCAN's structures. The periodic images of each stage's fitted dipole are removed by this study's own model of layered dielectrics. Every functional's start, top and end were solved with a search for lower electronic states. This is one step at one site of one model, and another mechanism can be lower. The energies have no vibrations, tunnelling or temperature.", "known_errors": "Against 10 measured activation energies of H₂'s reaction with dangling bonds and of the H's loss, with zero-point terms, HSE06 was 0.35 eV off on average (16% of their size). That missed our marks, but beat predicting no change between like cases. The others' mean misses were: HISS 0.36 eV (17%), r²SCAN 0.39 eV (18%). At the Si and Ge of a channel, its barriers counted from H₂ in the gas were on average 0.33 eV too low (21%), and its energies to free an H atom 0.48 eV too high (18%). Some of the measured barriers count from H₂ dissolved in the oxide, which could move that first error by 0.1 eV (6%) either way. Those are all in Si, SiGe, SiC or SiO₂, and no other material's, passivant's or step's energy was checked. In 162 cases drawn at random, a wider search from another seed found a top over 0.1 eV lower in r²SCAN for 11, by up to 1.05 eV (65% of its barrier). In 124 cases, VASP's r²SCAN barrier on the same structures differed by 0.01 eV on average (0.9%). A site alone was relaxed once from the clean stack's structure, with no search for lower forms. ", "notes": ["In HSE06 and r²SCAN the program warned that an end may lie above its minimum, which would make the barrier from it too low.", "In HSE06 and r²SCAN an atom over 5 Å away moves by over 0.4 Å between the ends, so the energies may include a change in the stack itself.", "In HSE06 the path dips at least 0.16 eV under its end on that side of the top, so the barrier from that dip is higher.", "In r²SCAN the path passes a well of at least 0.22 eV, so it is more than one step, and only one of its tops was climbed.", "In r²SCAN the path dips at least 0.21 eV under its end on that side of the top, so the barrier from that dip is higher."], "conventions": "The reaction energy is the end's less the start's. Each is this route's own local minimum, with the reactants or the products side by side, and their lowest form can lie well under it. Atoms keep their numbers in the clean stack, but for added ones and the site's own H, which follow those, and z runs across the layers. Each near atom is given in one periodic image, so a bond may cross the cell's edge. An IAO charge is an atom's charge in our DFT code's intrinsic atomic orbitals.", "bonds_in_HSE06": {"broken": ["Si162–Si169"], "formed": ["Si162–H262", "Si169–H262"]}, "barrier_eV": {"HSE06": 0.06, "HISS": 0.06, "LC-ωPBE": 0.06, "r²SCAN": 0.04, "r²SCAN+rVV10": 0.03, "RPBE": 0.09}, "reverse_barrier_eV": {"HSE06": 0.49, "HISS": 0.51, "LC-ωPBE": 0.41, "r²SCAN": 0.48, "r²SCAN+rVV10": 0.45, "RPBE": 0.19}, "reaction_energy_eV": {"HSE06": -0.43, "HISS": -0.45, "LC-ωPBE": -0.35, "r²SCAN": -0.44, "r²SCAN+rVV10": -0.41, "RPBE": -0.1}, "eV over the neutral site alone and a free H atom": {"start": {"HSE06": 0.08, "HISS": 0.07, "LC-ωPBE": 0.09, "r²SCAN": -0.05, "r²SCAN+rVV10": -0.13, "RPBE": 0.2}, "top": {"HSE06": 0.14, "HISS": 0.13, "LC-ωPBE": 0.15, "r²SCAN": -0.01, "r²SCAN+rVV10": -0.1, "RPBE": 0.28}, "end": {"HSE06": -0.35, "HISS": -0.39, "LC-ωPBE": -0.26, "r²SCAN": -0.48, "r²SCAN+rVV10": -0.54, "RPBE": 0.09}}, "agreement_of_the_functionals": {"spread_of_the_barrier": "0.06 eV, or 100% of HSE06's barrier", "all_give_the_reaction_energy_one_sign": true}, "paths": {"HSE06": {"distance_along_it_angstrom": [0.0, 1.53, 2.99, 4.25, 5.99, 7.41, 8.63], "uncorrected_energy_eV": [0.0, 0.06, -0.06, -0.39, -0.58, -0.43, -0.42], "lengths_angstrom": {"Si162–Si169": [2.4, 2.4, 2.4, 2.59, 2.77, 3.13, 3.24], "Si162–H262": [4.08, 3.45, 2.75, 2.23, 2.33, 2.26, 1.48], "Si169–H262": [5.19, 3.92, 2.53, 1.56, 1.48, 1.45, 1.76]}}, "r²SCAN": {"distance_along_it_angstrom": [0.0, 1.35, 2.76, 4.3, 5.96, 7.17, 8.47], "uncorrected_energy_eV": [0.0, 0.04, -0.13, -0.46, -0.64, -0.42, -0.43], "lengths_angstrom": {"Si162–Si169": [2.39, 2.39, 2.39, 2.59, 2.72, 3.06, 3.16], "Si162–H262": [4.06, 3.49, 2.87, 2.25, 2.32, 2.15, 1.47], "Si169–H262": [5.16, 4.03, 2.73, 1.55, 1.48, 1.45, 1.76]}}}, "hydrogen's_vibrations_in_r²SCAN": {"moving_atoms_with_all_others_held": ["H262"], "harmonic_modes_per_cm": {"start": [137, 229, 353], "top": ["219i", 182, 484], "end": [613, 803, 2308]}, "zero_point_energy_to_add_eV": {"barrier": {"H": -0.003, "D": -0.002}, "reverse_barrier": {"H": -0.19, "D": -0.134}, "reaction_energy": {"H": 0.186, "D": 0.132}}}, "electrons_in_HSE06": {"gap of orthorhombic Hf₀.₅Zr₀.₅O₂, eV": 5.57, "start": {"iao_charges": {"H262": 0.01, "Si169": 1.29, "Si162": 1.43}, "hirshfeld_spins": {"H262": 0.82}, "localised orbitals over the valence edge of orthorhombic Hf₀.₅Zr₀.₅O₂": [{"eV": 0.58, "spin": "up", "filling": 1.0, "largest_shares": {"H262": 0.81}}]}, "top": {"iao_charges": {"H262": 0.0, "Si169": 1.29, "Si162": 1.43}, "hirshfeld_spins": {"H262": 0.79}, "localised orbitals over the valence edge of orthorhombic Hf₀.₅Zr₀.₅O₂": [{"eV": 1.07, "spin": "up", "filling": 1.0, "largest_shares": {"H262": 0.73}}]}, "end": {"iao_charges": {"H262": -0.21, "Si169": 1.29, "Si162": 1.64}, "hirshfeld_spins": {"Si169": 0.49, "Si162": 0.14, "O214": 0.08}, "localised orbitals over the valence edge of orthorhombic Hf₀.₅Zr₀.₅O₂": [{"eV": 2.73, "spin": "up", "filling": 1.0, "largest_shares": {"Si169": 0.4, "H262": 0.21, "O214": 0.1, "Si162": 0.07}}, {"eV": 5.35, "spin": "down", "filling": 0.0, "largest_shares": {"Si169": 0.35, "H262": 0.18, "Si162": 0.07, "O214": 0.07}}]}}, "ends_in_HSE06": {"start": [{"atom": "H262", "bonds_angstrom": {}}, {"atom": "Si169", "bonds_angstrom": {"O233": 1.626, "O214": 1.639, "O242": 1.702, "Si162": 2.403}, "bond_angles_degrees": [98.3, 98.5, 103.6, 105.0, 113.8, 132.5]}, {"atom": "Si162", "bonds_angstrom": {"O235": 1.621, "O209": 1.625, "O210": 1.63, "Si169": 2.403}, "bond_angles_degrees": [105.1, 108.0, 108.1, 110.7, 112.2, 112.7]}], "end": [{"atom": "H262", "bonds_angstrom": {"Si162": 1.484, "Si169": 1.765}, "bond_angles_degrees": [171.2]}, {"atom": "Si169", "bonds_angstrom": {"O214": 1.632, "O233": 1.639, "O242": 1.715, "H262": 1.765}, "bond_angles_degrees": [91.0, 94.3, 100.7, 101.4, 104.6, 151.8]}, {"atom": "Si162", "bonds_angstrom": {"H262": 1.484, "O235": 1.594, "O209": 1.617, "O210": 1.622}, "bond_angles_degrees": [104.0, 105.9, 107.4, 109.1, 110.0, 119.5]}]}, "near_atoms_in_HSE06_angstrom": {"start": {"H262": [-0.66, -0.86, 1.06], "O210": [1.52, 0.71, 1.68], "O197": [-2.01, 0.03, -1.43], "O232": [1.03, -2.94, 0.5], "Si182": [0.82, 0.99, 3.13], "O193": [-3.32, -0.58, 0.84], "Si162": [3.1, 0.72, 1.28], "O121": [1.08, 0.95, -3.43], "O235": [3.55, -0.83, 1.33], "Si169": [3.49, 1.54, -0.94], "O213": [0.62, 3.79, 0.93], "O233": [3.49, 0.22, -1.89], "O148": [0.45, -0.36, 3.92], "O214": [2.72, 2.67, -1.86], "O218": [-0.4, -3.36, 2.79], "O149": [1.87, 1.89, 3.97], "Si186": [3.65, -1.95, 2.53], "O209": [3.89, 1.63, 2.37], "O141": [-5.15, 1.16, 0.93], "Si185": [3.15, 2.69, 3.37], "Si154": [-4.9, 2.31, -0.17], "O194": [2.78, 3.96, 2.42], "O242": [5.09, 2.04, -1.22], "O202": [3.89, -1.1, 3.9], "O135": [4.0, 4.61, -0.75], "Zr44": [5.37, 0.31, -3.02], "Hf50": [4.41, 3.96, -2.65], "O119": [4.82, 2.26, -3.89]}, "top, those over 0.1 Å from the start": {"H262": [0.0, 0.0, 0.0]}, "end, those over 0.1 Å from the start": {"H262": [3.39, 1.03, 0.45], "O210": [1.53, 0.33, 1.94], "O232": [1.14, -3.04, 0.61], "Si182": [0.66, 0.83, 3.21], "Si162": [3.14, 0.32, 1.73], "O235": [3.63, -1.19, 1.54], "Si169": [3.43, 1.8, -1.14], "O213": [0.59, 3.67, 0.88], "O233": [3.42, 0.34, -1.88], "O148": [0.08, -0.44, 4.01], "O214": [2.83, 2.83, -2.25], "O218": [-0.29, -3.55, 2.86], "O149": [1.66, 1.74, 4.11], "Si186": [3.8, -2.33, 2.69], "O209": [3.85, 1.25, 2.84], "O141": [-5.21, 1.08, 0.89], "Si185": [3.01, 2.46, 3.55], "Si154": [-4.92, 2.23, -0.23], "O194": [2.72, 3.59, 2.4], "O242": [5.11, 2.03, -1.33], "O202": [4.12, -1.47, 4.02], "O135": [4.05, 4.57, -0.83], "Hf50": [4.49, 4.08, -2.78], "O119": [4.85, 2.35, -3.98]}}, "other_routes_in_r²SCAN": ["Its start had the H atom bonded to the stack, and not free.", "Its start had the H atom bonded to the stack, and not free.", "Its start had the H atom bonded to the stack, and not free."], "run_times": ["r²SCAN relaxation in our DFT code (261 atoms): 148 s on 16 vCPUs (AMD EPYC).", "r²SCAN single point with a search for lower states in our DFT code, 2 runs (260 to 261 atoms): 239 to 676 s each on 16 vCPUs (AMD EPYC, AMD EPYC 9755).", "sketches of the reaction's routes from a model of springs: 4 s on 2 vCPUs (AMD EPYC).", "searches for saddles and their ends with a learned potential, and not DFT (261 atoms): 34 s on one shared H100.", "r²SCAN single point in our DFT code, 4 runs (261 atoms): 157 to 228 s each on 16 vCPUs (AMD EPYC, Intel Xeon, Intel Xeon 6975P-C).", "r²SCAN relaxation of a reaction's end in our DFT code, 9 runs (260 to 261 atoms): 311 to 1,178 s each on 16 vCPUs (AMD EPYC, Intel Xeon).", "r²SCAN elastic band in our DFT code (261 atoms): 1,991 s on 32 vCPUs (Intel Xeon).", "r²SCAN relaxation of a reaction's end in our DFT code, 2 runs (261 atoms): 14 s each on one H100.", "r²SCAN single point with a search for lower states in our DFT code, 3 runs (261 atoms): 17 to 21 s each on one H100.", "HSE06 relaxation in our DFT code (261 atoms): 552 s on 16 vCPUs (AMD EPYC).", "HSE06 single point with a search for lower states in our DFT code (261 atoms): 51 s on one H200.", "HSE06 relaxation of a reaction's end in our DFT code, 3 runs (260 to 261 atoms): 32 to 42 s each on one H100.", "HSE06 elastic band in our DFT code (261 atoms): 351 s on one H100.", "HSE06 single point with a search for lower states in our DFT code, 4 runs (260 to 261 atoms): 49 to 61 s each on one H100.", "HISS single point with a search for lower states in our DFT code, 5 runs (260 to 261 atoms): 62 to 88 s each on one H100.", "RPBE single point with a search for lower states in our DFT code, 3 runs (261 atoms): 16 to 21 s each on one H100.", "RPBE single point with a search for lower states in our DFT code, 2 runs (260 to 261 atoms): 141 to 232 s each on 16 vCPUs (AMD EPYC).", "r²SCAN+rVV10 single point with a search for lower states in our DFT code, 3 runs (261 atoms): 17 to 20 s each on one H100.", "r²SCAN+rVV10 single point with a search for lower states in our DFT code, 2 runs (260 to 261 atoms): 174 to 335 s each on 16 vCPUs (AMD EPYC, Intel Xeon).", "LC-ωPBE single point with a search for lower states in our DFT code, 5 runs (260 to 261 atoms): 110 to 154 s each on one H100.", "r²SCAN displacements of hydrogen in our DFT code, 3 runs (261 atoms): 856 to 2,151 s each on 16 vCPUs (Intel Xeon)."]}